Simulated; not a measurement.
{"formula": "C4H6O7Sr", "space_group": "P2_1", "property": "orbital make-up of the electronic states", "method": {"name": "r²SCAN+rVV10, with Löwdin's projections of the states", "program": "our DFT code", "known_error": "In our tests on 61 crystals, our DFT code and VASP agreed within 0.05 eV on a centre and 1 point on a share nine times in ten, but another choice of orbitals often changes a share by 10 to 60% of itself, and typically moves a centre by 0.1 eV, or by 0.3 for an early metal's d and 0.7 for a metal's p."}, "notes": ["Our DFT code projects the states on free atoms' orbitals, made orthogonal by Löwdin's method, and our own script averages over energy, so counts and shares are approximate.", "A shell's centre is the mean energy of the middle 80% of its filled states, over all its element's atoms, and its marks are the means around their 10% and 90% points. Its count includes its share of the bonds, so a formally empty shell has one too.", "What a shell has below the lowest energy that is counted, as in the 2s bands of N, O and F, is left out, so its count can be short.", "Energies are from the valence-band top, and states are counted down to −12 eV. A shell may have gaps between its marks, so its centre is a mean and needn't be a level. Weight in a distant band can pull a mark far out, and the centre too.", "The shares of the highest filled and the lowest empty state are means over any states that are degenerate with them. Those within 0.3 eV can differ, since a flatter band nearby can outweigh that state.", "The rest of the states lies in shells that aren't named, such as most elements' outer s, or in no orbital, as between the atoms. Most metals' empty p shells aren't projected on, so their neighbours' counts and shares take in part of that weight.", "The empty d shell of Sr is projected on for the shares, and not for the counts.", "The d shell of Sr is wide enough to take in part of the neighbours' states, so its weight in the filled states can be too high.", "The remaining notes are on the crystal's structure and ground state.", "The gap in r²SCAN+rVV10 is typically 20 to 30% too narrow, by our tests."], "caution": "The crystal's structure or ground state is in some doubt; see the notes after the results.", "values": {"filled_shells": {"H 1s": {"electrons_per_atom": 0.5, "centre_eV": -5.95, "lower_mark_eV": -8.8, "upper_mark_eV": -1.9}, "C 2p": {"electrons_per_atom": 2.2, "centre_eV": -5.48, "lower_mark_eV": -9.3, "upper_mark_eV": -1.4}, "O 2p": {"electrons_per_atom": 4.8, "centre_eV": -3.1, "lower_mark_eV": -7.2, "upper_mark_eV": -0.5}}, "shares_within_0.3_eV_of_the_valence_band_top_percent": {"O 2p": 76, "C 2p": 16, "H 1s": 2, "Sr 4d": 1, "the rest": 4}, "shares_within_0.3_eV_of_the_conduction_band_bottom_percent": {"C 2p": 50, "O 2p": 29, "Sr 4d": 7, "H 1s": 6, "the rest": 8}, "shares_of_the_highest_filled_state_percent": {"O 2p": 73, "C 2p": 19, "H 1s": 2, "Sr 4d": 1, "the rest": 5}, "shares_of_the_lowest_empty_state_percent": {"C 2p": 46, "O 2p": 28, "H 1s": 9, "Sr 4d": 4, "the rest": 13}}, "structure": {"cell": {"a": 6.537, "b": 7.041, "c": 7.748, "beta": 98.17}, "sites": [["Sr", "2a", 0.1062, -0.0011, 0.105], ["H", "2a", 0.0925, 0.1452, 0.4608], ["H", "2a", 0.2144, 0.7451, 0.5362], ["H", "2a", 0.3578, 0.1602, 0.8221], ["H", "2a", 0.3786, 0.2106, 0.4096], ["H", "2a", 0.438, 0.5292, 0.4045], ["H", "2a", 0.5049, 0.0348, 0.9515], ["C", "2a", 0.1465, 0.4929, 0.2514], ["C", "2a", 0.2066, 0.5937, 0.5674], ["C", "2a", 0.2865, 0.4753, 0.4263], ["C", "2a", 0.3512, 0.5556, 0.7373], ["O", "2a", 0.0011, 0.5399, 0.5819], ["O", "2a", 0.0781, 0.344, 0.1744], ["O", "2a", 0.1106, 0.6571, 0.1895], ["O", "2a", 0.2788, 0.4987, 0.8693], ["O", "2a", 0.3043, 0.2867, 0.49], ["O", "2a", 0.3698, 0.0371, 0.8778], ["O", "2a", 0.4583, 0.0803, 0.2676]], "relaxed_in": "r²SCAN+rVV10", "starting_structure": "a measured one from the Crystallography Open Database"}, "ground_state": {"method": "r²SCAN+rVV10", "program": "our DFT code", "energy_above_hull_meV_per_atom": 120, "magnetic_order": "none"}, "notes_on_the_results": {"notes": ["The remaining notes are on the crystal's structure and ground state.", "Learned potentials relaxed some other structures of this formula and put them higher, and DFT didn't calculate them, so one may still be lower."]}, "run_times": {"this_property": ["Our DFT code, r²SCAN+rVV10 single point with density of states, 2 runs (36 atoms, 4×4×4 k-mesh, 576-point k-mesh for the density of states): 1.7 to 2.0 min each on 16 vCPUs (AMD EPYC).", "Of these, the runs added for the analysis of the shells (methods run: r²SCAN+rVV10) used 32 vCPU-minutes.", "Of these, the runs added for the analysis of the band edges (methods run: r²SCAN+rVV10) used 27 vCPU-minutes.", "A calculation may also rest on runs that weren't added for it."]}}